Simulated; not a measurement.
{"formula": "TaMn2Fe5", "space_group": "I4/mmm", "property": "relaxed structure and formation energy", "method": {"name": "r²SCAN", "program": "dft", "known_error": "On magnetic metals in our tests, it missed measured formation enthalpies by 0.08 eV per atom and volumes by 2% on average. Its competing phases and elements may have used any of our builds. Put on one zero, their energies agreed within 0.13 meV per atom in nine of ten, but about one magnetic run in fifty ended in another state."}, "notes": ["A learned potential took the relaxation's first steps, and DFT finished it. No distortion of lower symmetry was looked for, except any that an order of spins or orbitals brings, so the crystal may be unstable against one.", "In our tests the cohesive energies of 22 transition metals missed by 0.4 eV per atom on average, and a compound carries its elements' errors in proportion.", "The states at the Fermi level are averaged over about 0.1 eV.", "A label such as Fe1 counts that element's sites, in the structure's order.", "The formation energy is relative to bcc Ta, antiferromagnetic δ-Mn (lower in r²SCAN than its usual form) and ferromagnetic bcc Fe.", "Our list of phases has no other structure of this formula, so none was compared.", "r²SCAN puts the magnetic metals Cr, Fe and Co too low in energy beside many of their compounds, so one that has been made can seem unstable, most of all where that element is among its competing phases. In our tests, the formation energies of CoSb, Co₂P, Zr₂Co, HfCo₂, FeGe, FeSi and Cr₃Si lay about 0.1 to 0.2 eV per atom above measured ones, but those of Pt's alloys with Cr or Fe (CrPt₃, FePt, FePt₃ and Fe₃Pt) lay about as far below.", "r²SCAN can give a metal moments that are too large, or that the real one lacks, and can choose the wrong order."], "caution": "Some of these results are doubtful; see the notes after them.", "structure": {"cell": {"a": 3.551, "c": 16.446}, "sites": [["Ta", "2a", 0, 0, 0], ["Mn", "4e", 0, 0, 0.2532], ["Fe", "2b", 0, 0, 0.5], ["Fe", "8g", 0, 0.5, 0.1264]], "relaxed_in": "r²SCAN", "before_relaxation": {"source": "a calculated one from the Alexandria database", "space_group": "I4/mmm", "cell": {"a": 3.556, "c": 15.036}, "sites": [["Ta", "2a", 0, 0, 0], ["Mn", "4e", 0, 0, 0.2509], ["Fe", "2b", 0, 0, 0.5], ["Fe", "8g", 0, 0.5, 0.1348]]}}, "values": {"formation_energy_eV_per_atom": 0.066, "energy_above_hull_meV_per_atom": 147, "cohesive_energy_eV_per_atom": 4.65, "band_gap_eV": 0.0, "states_at_fermi_level_per_eV_per_atom": 0.63, "unenhanced_sommerfeld_coefficient_mJ_per_K2_per_mol_of_atoms": 1.48, "density_g_per_cm3": 9.13, "volume_Å3_per_atom": 12.96, "magnetic_order": "antiferromagnetic", "kind_of_order_is_decided_in_this_method": true, "net_moment_μB_per_formula_unit": 0.0, "formation_energy_with_spin_orbit_eV_per_atom": 0.064, "band_gap_with_spin_orbit_eV": 0.0, "states_at_fermi_level_with_spin_orbit_per_eV_per_atom": 0.64, "dimensions_of_bonding": 3, "is_polar": false, "nearest_neighbours_Å": {"Fe–Fe": 2.51, "Mn–Mn": 2.51, "Ta–Fe": 2.51}, "neighbours": {"Ta": "12 Fe (4 at 2.51 and 8 at 2.73 Å) [cuboctahedron]", "Mn": "4 Mn at 2.51 Å and 8 Fe (4 at 2.66 and 4 at 2.74 Å) [cuboctahedron]", "Fe1": "4 Ta at 2.51 Å and 8 Fe at 2.73 Å [cuboctahedron]", "Fe2": "6 Fe (4 at 2.51 and 2 at 2.73 Å), 4 Mn (2 at 2.66 and 2 at 2.74 Å) and 2 Ta at 2.73 Å [cuboctahedron]"}, "shortest_distances_of_other_pairs_Å": {"Ta–Ta": 3.55}, "lowest_mixture_of_other_formulas": [{"formula": "TaMnFe4", "space_group": "F-43m", "share_of_atoms": 0.75, "formation_energy_eV_per_atom": -0.107, "structure_is_from": "Alexandria"}, {"formula": "Fe", "share_of_atoms": 0.125}, {"formula": "Mn", "share_of_atoms": 0.125}], "energy_above_that_mixture_meV_per_atom": 147}, "notes_on_the_results": {"notes": ["The values with spin–orbit coupling rest on a further run, with no atom moved and the spins started along c. All the others leave it out. The coupling's change in the states at the Fermi level is only rough, above all near a band's edge, since its tetrahedra aren't corrected for the bands' curvature.", "The hull is built from a list of measured and predicted phases of these elements, in the same method. Most of those were relaxed by a learned potential and then loosely by DFT, which in a few left the potential's cell as it was. Where a further search of such a phase's structure and magnetic order ended lower and lowers the hull, that result counts.", "In a separate calculation of its elastic constants at 0 K, a strain lowered the structure's energy, so it came out mechanically unstable. These values are for it undistorted."]}, "run_times": {"relaxation_and_ground_state": ["The learned potential PET-OMat, first guess at the structure, which DFT may not use (8 atoms): 9 s on 4 vCPUs (AMD EPYC).", "r²SCAN single point, 5 runs (8 atoms, spin-polarised): from 17 s (100 k-points) to 99 s (400 k-points, light settings) on 4 vCPUs, summing to 3.3 min.", "r²SCAN relaxation, 5 runs (spin-polarised): from 6 s (8 atoms, 512 k-points, 2 steps) to 22 s (8 atoms, 512 k-points, 11 steps) on 16 vCPUs (AMD EPYC), summing to 66 s.", "r²SCAN single point, 39 runs (spin-polarised): from 9 s (8 atoms, 256 k-points, light settings) to 38 s (8 atoms, 400 k-points, light settings) on 4 vCPUs, summing to 13 min.", "r²SCAN single point, 9 runs (16 atoms, spin-polarised): from 11 s (392 k-points) to 40 s (200 k-points, light settings) on 16 vCPUs (AMD EPYC), summing to 2.8 min.", "r²SCAN single point with band energies (16 atoms, 392 k-points, bands at 130 k-points, spin-polarised): 14 s on 16 vCPUs (AMD EPYC).", "r²SCAN single point with density of states (16 atoms, 98 k-points, 784-point k-mesh for the density of states, spin-polarised): 15 s on 16 vCPUs (AMD EPYC).", "r²SCAN+SOC single point with density of states (16 atoms, 98 k-points, 784-point k-mesh for the density of states): 42 s on 16 vCPUs (AMD EPYC).", "Together these used 2.5 vCPU-hours."]}}